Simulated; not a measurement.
{"formula": "RbAgLaBr5", "space_group": "C2/c", "property": "spin–orbit splittings at the band edges", "method": {"name": "r²SCAN with spin–orbit coupling", "program": "dft", "known_error": "In our tests on 11 semiconductors with no atom heavier than tellurium, r²SCAN's split-off energies were typically 5% under the measured ones (in Carrier and Wei, arXiv:cond-mat/0403409), while its gaps are usually too narrow, and its spin splittings have had only one test against measurement (Sakano et al., arXiv:1205.3005)."}, "notes": ["The bands, and so the gap, were made self-consistent with spin–orbit coupling, with no atom moved.", "The crystal has an inversion, which with time reversal keeps every level twofold, so no band's spins are split.", "The remaining notes are on the crystal's structure and ground state.", "r²SCAN+rVV10 puts Cu's and Ag's filled d levels too high, so such a compound's gap is typically 1 to 2 eV too narrow, and can close."], "values": {"r²SCAN_gap_without_the_coupling_eV": 3.62, "r²SCAN_gap_with_the_coupling_eV": 3.5, "valence_top_at": "Γ", "conduction_bottom_at": "Γ", "valence_spin_splitting_meV": 0, "valence_spin_splitting_coefficient_α_eV_Å": 0, "conduction_spin_splitting_meV": 0, "conduction_spin_splitting_coefficient_α_eV_Å": 0}, "structure": {"cell": {"a": 9.168, "b": 12.812, "c": 10.489, "beta": 108.32}, "sites": [["Rb", "4e", 0, 0.3713, 0.25], ["Ag", "4e", 0, 0.6729, 0.25], ["La", "4a", 0, 0, 0], ["Br", "4e", 0, 0.1037, 0.25], ["Br", "8f", 0.132, 0.1984, 0.6169], ["Br", "8f", 0.1835, 0.4284, 0.9659]], "relaxed_in": "r²SCAN+rVV10", "starting_structure": "a calculated one from the Alexandria database"}, "ground_state": {"method": "r²SCAN+rVV10", "program": "dft", "energy_above_hull_meV_per_atom": 94, "magnetic_order": "none"}, "notes_on_the_results": {"notes": ["Without the coupling, neither edge is a threefold level that lies clear of the other bands, so no split-off energy is given."]}, "run_times": {"this_property": ["r²SCAN single point (16 atoms, 18 k-points): 20 s on 4 vCPUs (Intel Xeon).", "r²SCAN single point (16 atoms, 84 k-points): 16 s on 16 vCPUs (Intel Xeon).", "r²SCAN single point with band energies, 2 runs (16 atoms, 18 k-points): 9 s (bands at 19 k-points) and 20 s (bands at 53 k-points) on 16 vCPUs (Intel Xeon).", "r²SCAN+SOC single point with band energies (16 atoms, 18 k-points, with a search for the band edges over many further k-points): 29 s on 16 vCPUs (Intel Xeon).", "Together these used 21 vCPU-minutes."]}}